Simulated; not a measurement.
{"property": "core-level binding energies and their shifts (XPS)", "surface": "bare InAs(110)", "species": "What this step leaves on the surface.", "step": "Dissociative adsorption, on bare InAs(110): WF₆ dissociates at its bond to F", "equation": "WF₆ → WF₅* + F*", "notation": "A star marks what is bound to the surface.", "molecules": ["WF₆, tungsten hexafluoride"], "structure_from": "r²SCAN+rVV10 in our DFT code relaxed it, after a search with a learned potential. In that functional the step's energy is -0.18 eV, where a negative one is downhill. That doesn't show that the step occurs, and the product may have lower forms.", "series": ["Core levels after a step on several surfaces: WF₆ dissociates at its bond to F, changing the surface"], "slab": "The slab was cut from the bulk crystal, with 5 atomic layers and a bare, relaxed back. The lowest 2 are held. Here its cell has 30 In, 30 As, W and 6 F in all, on 1.57 nm², which makes 0.64 of the added species per nm².", "definition": "A binding energy is the energy that takes one electron out of that atom's core shell, with the other electrons relaxed and the nuclei held, as in the main line of an X-ray photoelectron spectrum (XPS). It counts from the clean face's vacuum level, with the substrate's own lines held where they are on the clean face, as spectra are aligned in practice. A measured spectrum counts from the sample's Fermi level, and so lies several eV lower, so it's the distances between the lines here, the substrate's included, that compare with one. A shift is this line less the other, so that a positive one is a higher binding energy. Its initial-state part is the change in the depth of the shell's Kohn–Sham level without a hole, and its final-state part is the rest, which is negative where the hole is better screened. Satellites, multiplets and vibrations are left out.", "method": "Plane-wave PAW DFT in VASP 6.6.1, in r²SCAN, HSE06 and PBEsol, all on that one structure, with a cutoff of 450 eV, real-space projectors, Gaussian smearing of 0.05 eV, a shifted 2×2 mesh, and the Coulomb kernel cut off across the vacuum. The PAW files are In_d, As_GW, W_sv_GW and F. Each energy is the difference of two self-consistent total energies, with and without the hole (ΔSCF). The hole is spherical and has no spin, and the rest of the core is frozen. The runs have no spin. The electron leaves the slab. Our own classical correction turns the thin slab, with a hole in every cell, into a thick solid with one hole. It treats the hole as a charge in a layered dielectric (after Komsa and Pasquarello, Phys. Rev. Lett. 110, 095505, 2013), whose permittivity is the slab's own answer to a field in r²SCAN. With a hole the bands' fillings are held, with few or no empty bands, so VASP's warnings of too few bands and of their order are expected. The energy is minimised until a step gains under 3 meV, or for at most 16 steps (twice, if those still gain over 30), in PBEsol from the ground state's orbitals, and then in each other functional from the last one's. That aims at the state which grows out of the ground state, though where the hole pulls an empty level down, electrons can drift into it. HSE06 took one point of that mesh, plus r²SCAN's change from there to the whole mesh. Charges are Bader's, from critic2, and count the hole's own. They're only a rough guide to a shift, since a hole makes its atom's basin swell, and the border between two atoms of one element moves easily. So a species' gain of Bader electrons overstates what the hole draws from the slab, most of all where its atom is bonded to the surface. A bond here is a distance within about 0.4 Å of the sum of two covalent radii.", "scale": "The calculation gives only differences, so each functional is made to match one measured line of each element, which no shift depends on: W 4f7/2 at 31.4 eV from the Fermi level in tungsten (as given by the X-Ray Data Booklet), with HSE06 made to match r²SCAN on a smaller cell of it; F 1s at 694.31 eV in HF gas (as given by Beach, 1985); In 3d5/2 at 443.9 eV from the Fermi level in indium (as given by the X-Ray Data Booklet), with HSE06 made to match r²SCAN on InMe3 gas instead; As 3d5/2 at 41.7 eV from the Fermi level in arsenic (as given by the X-Ray Data Booklet), with HSE06 made to match r²SCAN on AsH3 gas instead. ", "known_errors": "Our lab check was on bare and ended faces of Si, Ge, diamond and SiC, small organic molecules on Si and Ge, and bare III–V faces. r²SCAN missed 31 measured shifts between two lines of one element in one sample by 0.12 eV on average, or 25% of their mean size (HSE06 by 0.12 eV and PBEsol by 0.14 eV), and by 0.6 at most, and had the right sign in 24 of the 25 of 0.2 eV or more. It missed 6 distances between lines of unlike elements by 0.17 eV on average, or 0.06% (HSE06 by 0.16 eV and PBEsol by 0.24 eV), and by 0.3 at most. In a change of those from one species or surface to another it missed by 0.23 eV, or 25% of the changes' mean size. That met our own marks. It had no case like this one, with such a species on this sort of substrate, so these values' errors may be larger. A transition metal's own line in a compound is less sure: r²SCAN missed 6 measured shifts of Ti, Cr, Fe and Co between gases by 0.45 eV on average, or 18% (HSE06 by 0.30 eV). The scale of W, In and As is set in a metallic crystal, and carries over to other materials less well. On such scales r²SCAN's binding energies of gases were off from measurements by -0.1 to +0.1 eV for Sn, -1.2 to -0.3 eV for Ti, -1.1 to -0.3 eV for Cr, +0.3 to +0.4 eV for Fe and +0.2 to +0.9 eV for Co (at most 0.3%), and no other element was tested. A distance between such a line and another element's has that error too, and shifts between like compounds should be surer. On the molecules by which we chose the PAW files, r²SCAN's shifts differed on average from those of all-electron PySCF, whose whole core relaxes, by 0.07 eV for W (1%; 4 molecules; 0.03 eV in the final-state part alone), 0.03 eV for F (3%; 8 molecules; 0.01 eV in the final-state part alone), 0.04 eV for In (2%; 3 molecules; 0.08 eV in the final-state part alone) and 0.07 eV for As (3%; 3 molecules; 0.03 eV in the final-state part alone). In tests on a few insulators and semiconductors, a line moved by 0.03 eV on average and 0.16 at most with the holes twice as far apart, at the same coverage (21 holes, in PBEsol); by 0.03 eV on average and 0.10 at most with a thicker slab (9 holes, in PBEsol); by 0.01 eV on average and 0.08 at most with a finer k-mesh (15 holes, in PBEsol); by 0.03 eV on average and 0.13 at most with a cutoff of 600 eV and exact projectors (9 holes, in r²SCAN). Between our thin slabs of one compound, the distance of the substrate's own lines from each other varies by up to about 0.4 eV (0.7 in SrTiO₃). No shift of a surface species from a free molecule was checked against measurements, and such a one also has the error of the face's vacuum level. The lines are for this coverage, and include the field of the species in the other cells. In three PBEsol tests outside metals, a quarter of the coverage moved a line by 0.14 to 0.37 eV, or 14 to 27% of the species' change to the vacuum level. A line also depends on its structure: bonds 0.02 Å shorter moved one molecule's Hf 4f by 0.22 eV.", "substrate": {"about": "Its own lines are of a hole on one atom near the clean slab's middle, which is only 5 Å under its outermost atoms, moved by their initial-state shifts to the mean of that element's atoms there.", "binding_energy_eV": {"In 3d5/2": {"r²SCAN": 449.02, "HSE06": 448.98, "PBEsol": 448.92}, "As 3d5/2": {"r²SCAN": 45.34, "HSE06": 45.39, "PBEsol": 45.45}}, "electronic_permittivity_in_the_slab's_middle_in_r²SCAN": 12.6, "change_of_the_vacuum_level_from_the_clean_face's_in_r²SCAN_eV": 0.7}, "lines": [{"line": "W 4f7/2", "atom": "W1", "which_is": "W in F5W, bonded to 5 F, and to As of the surface", "atoms_like_it_with_itself": 1, "bond_lengths_ang": {"F": [1.83, 1.84, 1.89, 1.9, 1.91], "surface As": [2.49]}, "height_over_the_clean_face's_outermost_heavy_atom_ang": 1.6, "doubt": "Its energy was slow to settle, probably as electrons drifted into a level that the hole pulls down. So every functional's value may include some or all of that transfer, and a measured line may be split, or lie higher. ", "binding_energy_eV": {"r²SCAN": 40.01, "HSE06": 40.43, "PBEsol": 39.58}, "shifts": [{"from": "free WF6's W bonded to 6 F", "eV": {"r²SCAN": -5.86, "HSE06": -6.02, "PBEsol": -5.6}, "initial-state_part_in_r²SCAN_eV": -1.66, "final-state_part_in_r²SCAN_eV": -4.2}], "in_r²SCAN": {"bader_charge_without_and_with_the_hole_e": [2.93, 2.57], "species'_gain_of_bader_electrons_with_the_hole": 1.06, "correction_for_the_hole's_images_already_included_eV": 1.8}}, {"line": "F 1s", "atom": "F2", "which_is": "F, bonded to In of the surface", "atoms_like_it_with_itself": 1, "bond_lengths_ang": {"surface In": [1.98]}, "height_over_the_clean_face's_outermost_heavy_atom_ang": 1.2, "binding_energy_eV": {"r²SCAN": 687.29, "HSE06": 687.14, "PBEsol": 687.31}, "shifts": [{"from": "free WF6's F bonded to W", "eV": {"r²SCAN": -6.11, "HSE06": -6.31, "PBEsol": -6.03}, "initial-state_part_in_r²SCAN_eV": -4.12, "final-state_part_in_r²SCAN_eV": -1.99}], "in_r²SCAN": {"bader_charge_without_and_with_the_hole_e": [-0.74, 0.0], "species'_gain_of_bader_electrons_with_the_hole": 0.18, "correction_for_the_hole's_images_already_included_eV": 2.07}}, {"line": "F 1s", "atom": "F3", "which_is": "F in F5W, bonded to W", "atoms_like_it_with_itself": 1, "bond_lengths_ang": {"W": [1.89]}, "height_over_the_clean_face's_outermost_heavy_atom_ang": 2.8, "doubt": "Its energy was slow to settle, probably as electrons drifted into a level that the hole pulls down. So every functional's value may include some or all of that transfer, and a measured line may be split, or lie higher. ", "binding_energy_eV": {"r²SCAN": 689.08, "HSE06": 689.09, "PBEsol": 689.06}, "shifts": [{"from": "free WF6's F bonded to W", "eV": {"r²SCAN": -4.31, "HSE06": -4.37, "PBEsol": -4.28}, "initial-state_part_in_r²SCAN_eV": -1.69, "final-state_part_in_r²SCAN_eV": -2.62}], "in_r²SCAN": {"bader_charge_without_and_with_the_hole_e": [-0.59, 0.04], "species'_gain_of_bader_electrons_with_the_hole": 0.66, "correction_for_the_hole's_images_already_included_eV": 2.14}}, {"line": "F 1s", "atom": "F4", "which_is": "F in F5W, bonded to W", "atoms_like_it_with_itself": 4, "bond_lengths_ang": {"W": [1.9]}, "height_over_the_clean_face's_outermost_heavy_atom_ang": 0.8, "doubt": "Its energy was slow to settle, probably as electrons drifted into a level that the hole pulls down. So every functional's value may include some or all of that transfer, and a measured line may be split, or lie higher. ", "binding_energy_eV": {"r²SCAN": 689.98, "HSE06": 689.97, "PBEsol": 689.89}, "shifts": [{"from": "free WF6's F bonded to W", "eV": {"r²SCAN": -3.41, "HSE06": -3.49, "PBEsol": -3.45}, "initial-state_part_in_r²SCAN_eV": -0.91, "final-state_part_in_r²SCAN_eV": -2.5}], "in_r²SCAN": {"bader_charge_without_and_with_the_hole_e": [-0.68, -0.01], "species'_gain_of_bader_electrons_with_the_hole": 0.45, "range_of_the_like_atoms'_initial-state_shifts_from_this_one_eV": [-0.13, 0.18], "correction_for_the_hole's_images_already_included_eV": 1.92}}, {"line": "In 3d5/2", "atom": "In5", "which_is": "surface In bonded to 3 As, and to F of the species", "atoms_like_it_with_itself": 1, "bond_lengths_ang": {"As": [2.61, 2.62, 2.82], "species F": [1.98]}, "height_over_the_clean_face's_outermost_heavy_atom_ang": -0.4, "binding_energy_eV": {"r²SCAN": 448.95, "HSE06": 448.95, "PBEsol": 448.84}, "shifts": [{"from": "the substrate's own line", "eV": {"r²SCAN": -0.07, "HSE06": -0.03, "PBEsol": -0.08}, "initial-state_part_in_r²SCAN_eV": -0.43, "final-state_part_in_r²SCAN_eV": 0.36}], "in_r²SCAN": {"bader_charge_without_and_with_the_hole_e": [1.11, 1.27], "correction_for_the_hole's_images_already_included_eV": 1.9}}, {"line": "As 3d5/2", "atom": "As6", "which_is": "surface As bonded to 3 In, and to W of the species", "atoms_like_it_with_itself": 1, "bond_lengths_ang": {"In": [2.69, 2.69, 2.82], "species W": [2.49]}, "height_over_the_clean_face's_outermost_heavy_atom_ang": -0.4, "doubt": "Its energy was slow to settle, probably as electrons drifted into a level that the hole pulls down. So every functional's value may include some or all of that transfer, and a measured line may be split, or lie higher. ", "binding_energy_eV": {"r²SCAN": 45.64, "HSE06": 45.77, "PBEsol": 45.68}, "shifts": [{"from": "the substrate's own line", "eV": {"r²SCAN": 0.3, "HSE06": 0.38, "PBEsol": 0.22}, "initial-state_part_in_r²SCAN_eV": 0.1, "final-state_part_in_r²SCAN_eV": 0.2}], "in_r²SCAN": {"bader_charge_without_and_with_the_hole_e": [-0.79, -0.8], "correction_for_the_hole's_images_already_included_eV": 1.92}}], "agreement_of_the_functionals": {"shifts_whose_sign_they_agree_on": 5, "shifts_whose_sign_they_disagree_on": 0, "other_shifts_within_0.1_eV_of_zero_in_one_or_more": 1, "their_mean_span": "0.18 eV, or 5% of the shifts' mean size"}, "clean_face's_top_atoms'_binding_energies_in_r²SCAN_eV": ["As bonded to 3 In, 0.0 Å deep: 45.21", "In bonded to 3 As, 0.7 Å deep: 449.32"], "structure": {"about": "In Å, with z along the outward normal. The atoms with lines are numbered, and the rest of the species and the slab's nearest atoms follow.", "cell_ang": [[12.903, 0.0, 0.0], [0.0, 12.165, 0.0], [0.0, 0.0, 22.0]], "atoms": ["W1 0.00 0.00 0.00", "F2 -1.87 -4.19 -0.39", "F3 0.07 1.37 1.29", "F4 -1.35 1.07 -0.80", "In5 -2.45 -3.07 -1.92", "As6 -0.07 -1.57 -1.93", "F 1.35 -0.90 0.87", "F -1.29 -0.89 0.96", "F 1.32 1.09 -0.86", "In 2.02 3.22 -2.19", "As -4.39 -1.38 -1.50", "As -2.24 -4.70 -3.96", "In -0.09 -0.03 -4.14", "In 2.30 -2.79 -2.30", "In -2.19 3.25 -2.17", "As 2.11 1.38 -4.04", "As -2.27 1.39 -4.01"]}, "run_times": ["the ground state of a slab in VASP, in PBEsol and then r²SCAN, with its answer to a field (67 atoms): 1,180 s on 16 vCPUs (AMD EPYC).", "the ground state of a slab in VASP, in PBEsol and then r²SCAN and then HSE06 (67 atoms): 1,786 s on 16 vCPUs (Intel Xeon).", "a core hole of a slab in VASP, in PBEsol and then r²SCAN, 6 runs (67 atoms): 591 to 726 s each on 16 vCPUs (AMD EPYC, Intel Xeon).", "a core hole of a slab in VASP, in PBEsol and then r²SCAN and then HSE06, 6 runs (67 atoms): 1,481 to 2,029 s each on 16 vCPUs (AMD EPYC, Intel Xeon)."]}